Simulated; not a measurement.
{"film": "CuAl2", "face": "θ-CuAl₂(101)", "precursor": "[CuCl]3", "co_reactants": ["Al(N(CH3)2)3", "H2"], "about": "A calculated cycle of thermal atomic layer deposition (ALD), in growth on one face of the film itself, so it says nothing of nucleation on another material. Its values are calculated, and use a measurement only where they say so. The precursor and the process may never have been tried, and volatility wasn't calculated. * marks an adsorbed species, (g) a gas and (s) a solid. Formulas show which atoms are joined, and no multiple bonds.", "caveat": "In rev-vdW-DF2's tests of this slab with Cl, CO and an adatom, a finer k-mesh than the energies' moved an energy of adsorption by up to 0.03 eV (2.5%), a wider cell (where the site was the same) by 0.01 eV (1.1%), and more held layers by 0.11 eV (10.4%), where the percentages are of those energies' mean size. By rev-vdW-DF2's static energies this ending would take up more Al even at the film's Al-poor limit, so a lone fragment here binds to a face that would probably be partly covered. The film is taken to be this form of the crystal, though it may grow in another, or be amorphous.", "series": ["Thermal ALD on θ-CuAl₂(101) with Al(N(CH3)2)3 and then H2, in which the metal's precursor changes", "Thermal ALD on θ-CuAl₂(101) from [CuCl]3, in which the co-reactant changes", "Thermal ALD from [CuCl]3 and Al(N(CH3)2)3 and then H2, in which the film or its face changes"], "conditions": "[CuCl]3 at 10 Pa for 2 s, then Al(N(CH3)2)3 at 100 Pa for 10 s, then H2 at 100 Pa for 10 s, each followed by 5 s in vacuum. Single CuCl units are in equilibrium with larger molecules, which are taken to land as such units with no barrier. Single Al(N(CH3)2)3 units are in equilibrium with larger molecules, which are taken to land as such units with no barrier.", "method": {"slab": "The slab was cut from the crystal at rev-vdW-DF2's lattice (a = 6.044, c = 4.870 Å), and is 6.3 Å thick, with its lowest 42% of atoms held and Al and Cu outermost. In rev-vdW-DF2 its surface energy is 20% above that of the lowest face that was tried, (001), at chemical potentials midway between those of the film's equilibria with its two neighbouring solids.", "dft": "Plane-wave PAW DFT in our DFT code. Each adsorbed fragment and each step was calculated alone on a slab about 11 to 14 Å wide. Learned potentials proposed poses and paths, and rev-vdW-DF2 gave the structures and the adsorbates' harmonic vibrations. r²SCAN+rVV10, optB88-vdW and RPBE are single points on those. optB88-vdW is close kin to rev-vdW-DF2, so their agreement shows little. RPBE has no dispersion, and can leave a molecule unbound on those structures, which acts as a false barrier to its landing, so its kinetics means little for bulky precursors.", "network": "The steps were listed by rule: the loss of each ligand, the scissions of small fragments, chosen transfers of H and of ligands, and the ways to volatile products. A step outside that list may be faster. A metal complex or silane that any of our cycles doses is taken only in the pose in which it lands, even where a step makes it on the face. Some have a form that is lower by 0.2 to about 2 eV, so such a step can be far too slow. A larger ligand breaks down only by the one or two routes that a rough search with the learned potential PET-MAD found easiest, and takes H in one order. That choice matters: for one Ru precursor, adding other cycles' carbon fragments cut the growth 7 to 600 times, and the precursor's own deposition thousands of times. The co-reactant by itself runs on all this cycle's steps, which depend on the precursor's ligands, so its own deposit, and whether growth counts as self-limited, can differ greatly between cycles on one face.", "rates": "Harmonic transition-state theory, on the adsorbates' own modes less a saddle's lowest, with those under 50 cm⁻¹ raised to that, and ideal gases with their full entropy. There's no tunnelling, and equivalent paths count once. Diffusion and a molecule's landing in its adsorbed state are assumed to have no barrier. An atom joins or leaves a solid, with no barrier, as a bare adatom. On a flat face a lone one usually lies well above the solid, so the last ligand may leave more easily at a real step or island. A metal atom can also do so with one of the face's O, as at a kink, and in a further run with one halogen. Either can give etching, which may or may not be real. Where DFT's layers of a compound film's own elements, or of Al or Zn, gather into islands, atoms also pass straight between those and the solids, which can speed etching as well as growth, though a step's values are a lone adatom's. Other atoms first have to leave theirs.", "simulation": "Our own mean-field rate equations, with 15 sites a nm² and nothing fitted to measurements, ran from the clean face for up to 100 cycles. Residues can go on building up for thousands, so even a growth that isn't marked as still changing may later fall, or stop. By-products never return, one with a metal, Si or B but no C or H leaves no faster than its vapour pressure in that functional allows (where it isn't also a reactant, and the calculated solids and 100 Pa of O2 can make it up; RPBE's is often many powers of ten above the others', and can give false etching), and the face keeps its structure. In a cycle, residues stay on top and block the face, and a solid that their chemical potentials favour is only noted. The precursor was also run by itself, on the steps that all its cycles on this face share, and once more with its metal's carbides, nitrides, oxides and phosphides free to grow and one atomic layer of the film within reach. Any carbon of its own can also become graphite, with no barrier, in a third such run, and in no other. In those three its own O, and its N except on a nitride, are crowded as its other fragments are. No other solid has a surface of its own, so the model can miss the growth of an oxide that ends a real window. The cycles ended sooner only where they repeated exactly, or were very slow to integrate. Any others are marked as still changing if their deposit varied by over 5% plus 0.005 atoms a nm² in the last 30, unless they swing. A swing's mean can depend on the time steps. The metal and each calculated compound of the film's two elements can grow, with no barrier to nucleation or to mixing, though a bare metal atom reaches a compound only through its pure solid, and one atomic layer of the earlier film can react in each cycle, or in the whole of a reactant's run by itself. Many windows rest on that depth. Bare foreign adatoms that are under 1e-20 a site name no solid, unless the face also holds islands of them, or bare carbon chains.", "crowding": "A fragment's binding weakens as in DFT's layers of it, or of one with the same two or more atoms other than H, and steeply beyond the densest, which a small cell can make too sharp for a large ligand. Any other, and NH3, is raised by the layer's spreading pressure times its van der Waals footprint, and if it's volatile by at most its binding. Any attraction in DFT's layers is left out, unless single atoms gather into islands. A gas with a calculated vapour pressure counts as volatile above 1e-4 Pa, a sharp switch that can itself start or stop the growth. Only this cycle's own layers lend their curves, so another cycle on this face may crowd the same fragment differently. A molecule that may lie on top of the layer takes almost no room, so one that evaporates slowly can pile up past a layer. A metal complex's saddle is raised as its reactants are, and any other by the mean of its two sides. There are no hydrogen bonds between unlike species, so NH3 and H2O are hindered too much. In 5678 of our rev-vdW-DF2 calculations of a fragment or a saddle in a layer of another, made after this rule was chosen, the mean rise was 0.52 eV, and 0.80 eV by this rule, whose mean error was 0.50 eV (77% of the rises' mean size). 40% of those layers were of O, CO, Cl or F, and 75% on pure metals. A full layer can jam, since a step's products need their whole size in it, which can give a false lack of growth. Growth can be very sensitive to those sizes: making one residue 7% smaller cut one cycle's a hundredfold, and giving fragments that differ only in H their own sizes, in place of one, moved some onsets by over 200 K, in several functionals alike. The model also assumes that H crowds only H, that bare metal atoms crowd only each other, that a co-reactant's own O, N, halogen, Si, B, Al or Zn species crowd only each other (but for O beside a halide or oxide precursor), and that all the rest crowd each other. In DFT's layers those groups do crowd each other. The assumption stands in for a real layer's defects and for reactions on top of it, so the groups' amounts can add up to more than a real face holds. One further run has a single group. Where a layer was calculated in two cells, and its lone fragment binds more strongly in the wider one than in the narrower, that gain is left out, as is any smaller repulsion."}, "checks_against_measurements": ["This model missed our pass mark against published processes (70% of each outcome right, and temperatures within 50 K, better than guessing their median and 75% in order). So did an earlier version, whose cases guided its changes. It ran at its own doses, on flat faces, and is fitted to no case, but wasn't built blind to any. Growth counted, self-limited or not, at any temperature that the paper tried, unless one foreign solid stayed favoured. The figures are rev-vdW-DF2's. Its new cases are too few for a pass. Of 6 processes that grew the metal, it grew it in 3, but all of those are just old cases with one more dose. In 6 that grew an oxide or a nitride, it grew no metal, but nothing else either. For 7 precursors, its temperatures of decomposition were a mean 219 K from the published ones (42% of the absolute temperature; +162 K with its sign), or 120 K (23%; +40 K) if their carbon can become graphite, against 85 K for guessing their median. Many of the published ones are only upper bounds, and one is disputed. On the old cases, which are no test of the changes, it grew the metal in 19 of the 24 that did (RPBE in 4, and rev-vdW-DF2 in 2 if every adsorbate crowds every other), and wrongly in 3 of the 11 that didn't. It was off by 78 K (16%; +58 K) in 18 lowest reported temperatures of growth, against 47 K for guessing, and by 267 K (50%; +255 K) in 8 of decomposition, or 126 K (24%; +37 K) with graphite, against 86 K. Temperatures outside 50 to 650 °C count as those ends, and without graphite 9 of the 15 precursors didn't decompose below 650 °C. Most of the processes that grew the metal burn the ligands of Ru, Rh or Ir, and none confirms the model's growth from a chloride, or of a silicide or an aluminide.", "The model also missed our pass mark on published processes for Co, Cu, Ni, Pt, W and four nitrides, with no silicide or aluminide among them. They were listed beforehand, but the model was then changed after runs on closely related cycles, and a few weren't calculated. In rev-vdW-DF2 it grew the metal in 13 of 15 that did (7 if every adsorbate crowds every other, and 4 in RPBE), though two of those were only a Cu precursor's own decomposition. The count stayed at 13 until more of nitrogen's steps were added, which made it 14, but that came after these results had been seen, so the gain is no test. It grew the metal in just 2 of 12 more that had been set aside as poorer tests. It grew a conducting nitride in 2 of 10 that did, and only from 450 °C. Of 28 that gave an oxide, another nitride or nothing, it wrongly grew the conductor in 11 (4 with that crowding), and nothing in 14. With O₂ or O₃ as the only co-reactant, all 12 processes of Co, Cu, Ni and W really gave oxides, but it gave the metal in 7. It was off by a mean 122 K (23% of the absolute temperature; +89 K with its sign) in 11 lowest reported temperatures of growth, most of all on the nitrides, against 79 K for guessing their median. In 11 temperatures of decomposition, many only bounds and none on Cu or Ni, it was off by 264 K (51%; +264 K), or 135 K (26%; +84 K) with graphite, against 66 K. Those figures count as 650 °C the 2 that didn't grow below that, and the 7 that didn't decompose (1 with graphite).", "Against the tabulated enthalpies of 26 whole reactions of 12 precursors (halides, carbonyls and RuO₄), for each molecule of precursor, the mean absolute error was 1.57 eV (47% of the mean size) in rev-vdW-DF2, 1.59 (47%) in r²SCAN+rVV10, 1.94 (57%) in optB88-vdW and 1.76 (52%) in RPBE. Every one was too far uphill in every method, so the methods' spread doesn't show this error. VASP repeated three of them in all but RPBE, and was a further 0.05 to 0.36 eV uphill (2% to 13% of the error). In rev-vdW-DF2, 93 differences between them of over 0.3 eV (5.1 on average) were 15% off, and 95% had the right sign. So rev-vdW-DF2 missed our pass mark (0.5 eV and 15%). For 3 that burn two precursors' ligands, the mean absolute error was 5.53 eV (8.9% of the mean size) in rev-vdW-DF2, 4.46 (7.1%) in r²SCAN+rVV10, 5.67 (9.1%) in optB88-vdW and 4.88 (7.8%) in RPBE. So rev-vdW-DF2 missed our pass mark (the same).", "Against 15 barriers of small molecules on Ru, Rh, Ir and NiAl, derived from measurements (three are those of functionals that match molecular beams, one of them RPBE), the mean absolute error was 0.41 eV (46% of the mean size) in rev-vdW-DF2, 0.50 (55%) in r²SCAN+rVV10, 0.35 (39%) in optB88-vdW and 0.16 (18%) in RPBE. On average rev-vdW-DF2 put the 7 from the gas 0.56 eV (77%) too low, the 5 splittings on the surface 0.29 eV (31%) too low and the 3 recombinations 0.28 eV (22%) too high. In rev-vdW-DF2, 29 differences between them of over 0.2 eV (0.87 on average) were 58% off, and 86% had the right sign. So rev-vdW-DF2 missed our pass mark (0.2 eV and 25%, with differences under 50% off and 85% right in sign). RPBE met it. Trends between faces are barely tested. No measured case had a halogen, a precursor or a large ligand, or was on Mo or a silicide.", "Against 9 binding energies of H, O and small molecules on Ru, Rh and Ir, derived from measurements, the mean absolute error was 0.33 eV (29% of the mean size) in rev-vdW-DF2, 0.49 (43%) in r²SCAN+rVV10, 0.33 (29%) in optB88-vdW and 0.29 (25%) in RPBE. In rev-vdW-DF2, all of them were too strong. RPBE's error is mostly that of NH₃ and two alkanes, which it binds too weakly or not at all. In rev-vdW-DF2, 7 differences between them of over 0.2 eV (0.61 on average) were 25% off, and 100% had the right sign. So rev-vdW-DF2 missed our pass mark (0.2 eV and 25%, with differences under 50% off and 85% right in sign). Trends between faces are barely tested. No measured case had a halogen, a precursor or a large ligand, or was on Mo or a compound."], "this_network": {"fragments": 64, "steps": {"with a saddle": 105, "dropped, since a fragment of theirs falls apart by itself": 1}, "layers": 16}, "how_steps_are_given": "Each functional's list is the reaction energy and the barrier (electronic, in eV), and log10 of the rate constant per second at 200, 300 and 400 °C. All are for the bare face, and count from reactants that lie apart, so crowding changes them. A rate is the constant times each reactant's coverage, and a landing's is for one site at its dose's pressure. The bonds and the prefactor are rev-vdW-DF2's, and the prefactor goes with the electronic barrier at 300 °C. The lists of fastest steps rank only scissions, chosen transfers and desorption, and not additions or most other reverse steps, which may be faster.", "cycle": {"simulation": "rev-vdW-DF2's at 200 °C", "outcome": "self-limited growth, off the film's composition, with solid C favoured", "its last cycle's balance for each Cu atom, to two figures, without traces but with side reactions, which an endless supply of gas can make huge": "0.47 [Al(N(CH3)2)3]2(g) + 0.071 Al(N(CH3)2)3(g) + 0.18 [CuCl]3(g) + 0.11 [CuCl]4(g) → 0.041 Cu3Al(s) + 0.86 Cu(s) + 0.92 Al(N(CH3)2)2Cl(g) + 0.57 HN(CH3)2(g) + 0.57 CH3NCH2(g)", "route": "One closed route along that cycle's net flows, for one unit of Cu. Others run beside it, so its net reaction needn't be the balance. On balance this route takes up no H2.", "net": {"reaction": "1/2 [Al(N(CH3)2)3]2(g) + 1/3 [CuCl]3(g) → Cu(s) + Al(N(CH3)2)2Cl(g) + 1/2 HN(CH3)2(g) + 1/2 CH3NCH2(g)", "electronic energy, and free energy at 200, 300 and 400 °C with each gas at 1 bar, in eV": {"rev-vdW-DF2": [0.42, -0.67, -0.88, -1.09], "r²SCAN+rVV10": [0.43, -0.65, -0.87, -1.08], "optB88-vdW": [0.54, -0.55, -0.76, -0.97], "RPBE": [-0.09, -1.18, -1.39, -1.6]}, "agreement": "The functionals agree on the sign at 300 °C, where they differ by up to 0.63 eV, or 65% of its mean size.", "by_other_methods": {"about": "Enthalpy at 298 K, partly from measurement. The gases and the solid's free atoms are in each method, in Gaussians, with rev-vdW-DF2's vibrations. The atoms condense by their elements' measured enthalpies of sublimation (CRC Handbook, 2000), and a compound forms from its elements in rev-vdW-DF2. It has no spin–orbit coupling, whose lowering of a heavy atom would put deposition further downhill. No rate or simulation uses it. Against the tabulated enthalpies of 12 reductions of gaseous halides and oxides by H₂, the mean absolute error was 0.46 eV (20% of the mean size) in ωB97M-V, 0.55 (23%) in ωB97M(2) and 0.35 (15%) in CCSD(T). So ωB97M-V missed our pass mark (0.5 eV and 15%). On the 26 reactions by which the slabs' methods were checked, the mean absolute error was 0.72 eV (21% of the mean size) in ωB97M-V, 0.85 (25%) in ωB97M(2) and 0.32 (9.4%) in CCSD(T). On the 3 that burn ligands, the mean absolute error was 1.68 eV (2.7% of the mean size) in ωB97M-V, 1.68 (2.7%) in ωB97M(2) and 0.32 (2.1%) in CCSD(T) (on the 1 that gave a value). No scored case had Rh or Ir.", "enthalpy_at_25_°C_eV": {"ωB97M-V": 0.7, "ωB97M(2)": 0.83}}}, "doses": [{"dose": "[CuCl]3", "sum": "1/3 [CuCl]3(g) → Cu(s) + Cl*", "steps": [{"step": "[CuCl]3(g) → 3 CuCl*", "times": "1/3", "rev-vdW-DF2": [-4.88, 0.0, 2.9, 3.3, 3.4], "r²SCAN+rVV10": [-5.66, 0.0, 2.6, 3.0, 3.3], "optB88-vdW": [-4.79, 0.0, 2.8, 3.2, 3.4], "RPBE": [-3.52, 0.0, 3.4, 3.5, 3.5]}, {"step": "CuCl* → Cu* + Cl*, with no saddle by assumption", "note": "Many starts of CuCl* fell apart as they relaxed on the learned potential PET-MAD, so the simulation lets it split and rejoin with no saddle, beside any path that has one. DFT didn't test that.", "reaction_energy_eV": {"rev-vdW-DF2": -0.16, "r²SCAN+rVV10": -0.19, "optB88-vdW": -0.17, "RPBE": -0.19}}, {"step": "Cu* → Cu(s)", "reaction_energy_eV": {"rev-vdW-DF2": 0.0, "r²SCAN+rVV10": 0.02, "optB88-vdW": -0.02, "RPBE": 0.13}}]}, {"dose": "Al(N(CH3)2)3", "sum": "1/2 [Al(N(CH3)2)3]2(g) + Cl* → Al(N(CH3)2)2Cl(g) + 1/2 HN(CH3)2(g) + 1/2 CH3NCH2(g)", "steps": [{"step": "[Al(N(CH3)2)3]2(g) → 2 Al(N(CH3)2)3*", "times": "1/2", "rev-vdW-DF2": [-2.9, 0.0, 4.7, 4.6, 4.3], "r²SCAN+rVV10": [-3.29, 0.0, 4.7, 4.6, 4.5], "optB88-vdW": [-2.97, 0.0, 4.7, 4.6, 4.5], "RPBE": [-0.58, 0.0, -1.5, -3.8, -5.4]}, {"step": "Al(N(CH3)2)3* + Cl* → Al(N(CH3)2)3Cl*", "rev-vdW-DF2": [0.02, 0.83, 2.9, 4.5, 5.6], "r²SCAN+rVV10": [0.11, 0.93, 1.8, 3.6, 4.8], "optB88-vdW": [0.01, 0.82, 3.1, 4.6, 5.7], "RPBE": [0.35, 0.9, 2.2, 3.9, 5.1], "bonds_at_the_saddle": "Al–Cl 2.44 Å", "log10_prefactor": 11.8}, {"step": "Al(N(CH3)2)3Cl* → Al(N(CH3)2)2Cl* + N(CH3)2*", "rev-vdW-DF2": [-0.54, 0.15, 11.6, 11.9, 12.0], "r²SCAN+rVV10": [-0.73, 0.15, 11.6, 11.8, 12.0], "optB88-vdW": [-0.5, 0.14, 11.7, 11.9, 12.1], "RPBE": [-0.73, 0.09, 12.3, 12.4, 12.5], "bonds_at_the_saddle": "Al–N 2.84 Å", "log10_prefactor": 13.2}, {"step": "Al(N(CH3)2)2Cl* → Al(N(CH3)2)2Cl(g)", "rev-vdW-DF2": [2.47, 2.47, -5.8, -1.4, 1.7], "r²SCAN+rVV10": [2.8, 2.8, -9.3, -4.3, -0.8], "optB88-vdW": [2.55, 2.55, -6.6, -2.1, 1.1], "RPBE": [0.9, 0.9, 10.9, 12.4, 13.1], "log10_prefactor": 20.3}, {"step": "N(CH3)2* → CH3NCH2* + H*", "times": "1/2", "rev-vdW-DF2": [0.49, 1.55, -1.5, 1.1, 3.0], "r²SCAN+rVV10": [0.46, 1.64, -2.4, 0.3, 2.3], "optB88-vdW": [0.47, 1.54, -1.4, 1.2, 3.0], "RPBE": [0.62, 1.59, -1.9, 0.8, 2.7], "bonds_at_the_saddle": "C–H 1.85 Å", "log10_prefactor": 14.7}, {"step": "N(CH3)2* + H* → HN(CH3)2*", "times": "1/2", "rev-vdW-DF2": [0.21, 1.28, 0.8, 3.1, 4.8], "r²SCAN+rVV10": [0.32, 1.44, -1.0, 1.7, 3.5], "optB88-vdW": [0.25, 1.32, 0.4, 2.8, 4.4], "RPBE": [0.06, 1.17, 1.9, 4.0, 5.5], "bonds_at_the_saddle": "N–H 1.60 Å", "log10_prefactor": 14.4}, {"step": "HN(CH3)2* → HN(CH3)2(g)", "times": "1/2", "rev-vdW-DF2": [1.13, 1.13, 5.5, 7.3, 8.6], "r²SCAN+rVV10": [1.36, 1.36, 3.1, 5.4, 7.0], "optB88-vdW": [1.16, 1.16, 5.2, 7.1, 8.4], "RPBE": [0.45, 0.45, 12.7, 13.1, 13.1], "log10_prefactor": 17.3}, {"step": "CH3NCH2* → CH3NCH2(g)", "times": "1/2", "rev-vdW-DF2": [1.58, 1.58, 1.9, 4.7, 6.6], "r²SCAN+rVV10": [1.78, 1.78, -0.3, 2.9, 5.1], "optB88-vdW": [1.64, 1.64, 1.2, 4.1, 6.1], "RPBE": [0.69, 0.69, 11.4, 12.5, 13.1], "log10_prefactor": 18.6}]}]}, "competing_reactions": {"fastest_steps_of_each_reactant_and_ligand": {"CuCl*": [{"step": "Al(N(CH3)2)2* + CuCl* → Al(N(CH3)2)2Cl* + Cu*", "rev-vdW-DF2": [-0.63, 0.16, 12.2, 12.5, 12.7], "r²SCAN+rVV10": [-0.64, 0.23, 11.5, 11.9, 12.2], "optB88-vdW": [-0.77, 0.07, 13.0, 13.1, 13.1], "RPBE": [-0.6, 0.01, 13.0, 13.1, 13.1], "bonds_at_the_saddle": "Cu–Cl 2.33 Å, Al–Cl 2.80 Å", "log10_prefactor": 13.9}, {"step": "CuCl* → Cu* + Cl*", "rev-vdW-DF2": [-0.16, 0.07, 11.7, 11.8, 11.9], "r²SCAN+rVV10": [-0.19, 0.06, 11.8, 11.9, 12.0], "optB88-vdW": [-0.17, 0.05, 11.8, 11.9, 12.0], "RPBE": [-0.19, 0.07, 11.7, 11.8, 11.9], "bonds_at_the_saddle": "Cu–Cl 2.84 Å", "log10_prefactor": 12.4}, {"step": "CuCl* + Al* → AlCl* + Cu*", "rev-vdW-DF2": [-0.14, 0.4, 8.3, 9.0, 9.6], "r²SCAN+rVV10": [-0.05, 0.62, 5.9, 7.1, 7.9], "optB88-vdW": [-0.18, 0.34, 8.9, 9.6, 10.0], "RPBE": [-0.36, 0.4, 8.3, 9.0, 9.5], "bonds_at_the_saddle": "Cu–Cl 3.17 Å, Cl–Al 3.15 Å", "log10_prefactor": 12.5}, {"step": "CuCl* → CuCl(g)", "rev-vdW-DF2": [3.48, 3.48, -20.5, -14.2, -9.8], "r²SCAN+rVV10": [4.01, 4.01, -26.1, -18.8, -13.7], "optB88-vdW": [3.44, 3.44, -20.1, -13.8, -9.5], "RPBE": [2.79, 2.79, -13.2, -8.1, -4.6], "log10_prefactor": 16.4}], "Al(N(CH3)2)3*": [{"step": "Al(N(CH3)2)3* → Al(N(CH3)2)2* + N(CH3)2*", "rev-vdW-DF2": [-0.05, 0.47, 8.3, 9.1, 9.7], "r²SCAN+rVV10": [-0.18, 0.5, 8.0, 8.9, 9.5], "optB88-vdW": [0.11, 0.47, 8.2, 9.1, 9.7], "RPBE": [0.03, 0.38, 9.2, 9.9, 10.4], "bonds_at_the_saddle": "Al–N 3.08 Å", "log10_prefactor": 13.3}, {"step": "Al(N(CH3)2)3* + CuCl* → Al(N(CH3)2)3Cl* + Cu*", "rev-vdW-DF2": [-0.14, 1.18, -0.9, 1.3, 2.9], "r²SCAN+rVV10": [-0.08, 1.35, -2.7, -0.1, 1.6], "optB88-vdW": [-0.16, 1.18, -0.9, 1.3, 2.9], "RPBE": [0.16, 1.26, -1.8, 0.6, 2.3], "bonds_at_the_saddle": "Cu–Cl 2.42 Å, Al–Cl 2.46 Å", "log10_prefactor": 11.7}, {"step": "Al(N(CH3)2)3* → Al(N(CH3)2)3(g)", "rev-vdW-DF2": [2.4, 2.4, -5.8, -1.6, 1.4], "r²SCAN+rVV10": [2.7, 2.7, -9.1, -4.2, -0.9], "optB88-vdW": [2.5, 2.5, -7.0, -2.5, 0.6], "RPBE": [0.72, 0.72, 12.1, 13.1, 13.1], "log10_prefactor": 19.5}], "H2*": [{"step": "H2* → H2(g)", "rev-vdW-DF2": [0.04, 0.04, 11.5, 11.4, 11.4], "r²SCAN+rVV10": [0.04, 0.04, 11.6, 11.5, 11.4], "optB88-vdW": [0.06, 0.06, 11.4, 11.3, 11.3], "RPBE": [-0.01, 0.0, 12.1, 11.9, 11.7], "log10_prefactor": 11.8}, {"step": "H2* → 2 H*", "rev-vdW-DF2": [-0.45, 0.68, 3.5, 4.6, 5.3], "r²SCAN+rVV10": [-0.78, 0.42, 6.2, 6.8, 7.3], "optB88-vdW": [-0.41, 0.79, 2.3, 3.6, 4.5], "RPBE": [-0.34, 0.83, 2.0, 3.3, 4.3], "bonds_at_the_saddle": "H–H 1.23 Å", "log10_prefactor": 10.6}, {"step": "H2* + Cl* → HCl* + H*", "rev-vdW-DF2": [1.09, 1.25, -2.7, -0.6, 0.9], "r²SCAN+rVV10": [1.1, 1.29, -3.1, -1.0, 0.6], "optB88-vdW": [1.15, 1.34, -3.7, -1.4, 0.2], "RPBE": [1.08, 1.34, -3.6, -1.4, 0.2], "bonds_at_the_saddle": "H–H 1.15 Å, H–Cl 1.49 Å", "log10_prefactor": 10.4}], "N(CH3)2*": [{"step": "N(CH3)2* → CH3NCH2* + H*", "values": "as above"}]}, "the_precursor_alone": {"about": "One dose and purge of the precursor on the clean face at 400 °C, in rev-vdW-DF2's simulation.", "gases_given_off_less_taken_up_per_nm2": {"AlCl3(g)": 10, "[CuCl]3(g)": -8.3, "[CuCl]4(g)": -3.7, "CuCl(g)": -0.014, "Cl2(g)": 0.0088}, "left_on_each_nm2": {"Cl*": 9.9, "Cu*": 6.5}, "one_of_its_routes": "[CuCl]3(g) → 3 Cu(s) + 3 Cl*", "steps": [{"step": "[CuCl]3(g) → 3 CuCl*", "values": "as above"}, {"step": "CuCl* → Cu* + Cl*, with no saddle by assumption", "times": "3", "values": "as above"}, {"step": "Cu* → Cu(s)", "times": "3", "values": "as above"}]}, "by_thermodynamics": {"about": "Each reactant's most favourable overall reaction by itself or with the film, whatever its rate, among the calculated solids and this network's gases, by rev-vdW-DF2's free energy at 300 °C.", "[CuCl]3": {"reaction": "16/3 CuAl2(s) + [CuCl]4(g) → 4/3 AlCl3(s) + 28/3 CuAl(s)", "electronic energy, and free energy at 200, 300 and 400 °C with each gas at 1 bar, in eV": {"rev-vdW-DF2": [-7.7, -6.22, -5.92, -5.62], "r²SCAN+rVV10": [-8.86, -7.38, -7.09, -6.79], "optB88-vdW": [-8.05, -6.57, -6.28, -5.98], "RPBE": [-5.15, -3.67, -3.38, -3.08]}, "agreement": "The functionals agree on the sign at 300 °C, where they differ by up to 3.71 eV, or 65% of its mean size."}, "Al(N(CH3)2)3": {"reaction": "20 CuAl2(s) + [Al(N(CH3)2)3]2(g) → 4 Al4C3(s) + 20 CuAl(s) + 6 AlN(s) + 18 H2(g)", "electronic energy, and free energy at 200, 300 and 400 °C with each gas at 1 bar, in eV": {"rev-vdW-DF2": [-13.67, -25.61, -27.24, -28.9], "r²SCAN+rVV10": [-15.95, -27.9, -29.53, -31.19], "optB88-vdW": [-16.88, -28.82, -30.45, -32.11], "RPBE": [-7.73, -19.67, -21.3, -22.96]}, "agreement": "The functionals agree on the sign at 300 °C, where they differ by up to 9.15 eV, or 34% of its mean size."}, "H2": "none"}, "decomposition_in_the_gas": {"method": "Single points in Gaussian bases in our DFT code, on PBE0-D3(BJ) structures, for the single steps that a search with the learned potential OrbMol-v2 found likeliest. Saddles have transition-state theory's rates, and bonds that break without one a ceiling, from rejoining at every collision. The rates are for 10 Pa of the vapour in 100 Pa of N2, and are forward ones alone, so less is lost where the products rejoin. Surfaces, chains and routes of several steps aren't counted, and can be far faster. Against 5 measured rates of silanes' and aluminium alkyls' eliminations at high pressure, the rates were off by a mean factor of 18.1 in ωB97M-V, 19.8 in PBE0-D3(BJ) and 86.0 in r²SCAN-D4. As free-energy barriers, in ωB97M-V, 8 differences between them of over 0.2 eV (0.68 on average) were 29% off, and 100% had the right sign. So ωB97M-V missed our pass mark (tenfold, with differences under 50% off and 85% right in sign). No transition metal's rate was checked, nor the slowing at low pressure. These rates aren't in the simulation.", "[CuCl]3": {"fastest_at_400_°C": "CuCl → Cu + Cl", "doubts": ["These are the rates of the route through single CuCl alone, and neither the vapour's rate nor a ceiling on it: at 300 °C it's mostly oligomers, which may decompose far faster by themselves."], "log10 of the calculated channels' forward rate per second at 200, 300 and 400 °C": {"ωB97M-V": [-45.8, -35.2, -27.9], "PBE0-D3(BJ)": [-34.2, -27.0], "r²SCAN-D4": [-48.6, -37.5, -29.8], "ωB97M(2)": [-47.5, -36.6, -29.0]}, "notes_on_the_results": {"doubts": ["The splitting of Cu2Cl2 or Cu3Cl3 or Cu4Cl4 isn't counted as decomposition. In ωB97M-V, under 0.1% of the formula units in 10 Pa are single CuCl at 100 °C, and under 0.1% at 400 °C. The total lacks their reactions with each other, and the oligomers' own channels."]}}, "Al(N(CH3)2)3": {"fastest_at_400_°C": "Al(N(CH3)2)3 → AlH(N(CH3)2)2 + CH3NCH2", "doubts": ["These are the rates of the route through single Al(N(CH3)2)3 alone, and neither the vapour's rate nor a ceiling on it: at 300 °C it's mostly oligomers, which may decompose far faster by themselves.", "Some of these results are doubtful; see the notes after them."], "log10 of the calculated channels' forward rate per second at 200, 300 and 400 °C": {"ωB97M-V": [-10.5, -5.0, -1.2], "PBE0-D3(BJ)": [-9.6, -4.3, -0.5], "r²SCAN-D4": [-8.3, -3.2, 0.4], "ωB97M(2)": [-10.5, -5.0, -1.2], "CCSD(T)": [-10.8, -5.3, -1.4]}, "notes_on_the_results": {"doubts": ["The splitting of Al2(N(CH3)2)6 isn't counted as decomposition. In ωB97M-V, under 0.1% of the formula units in 10 Pa are single Al(N(CH3)2)3 at 100 °C, and 16.8% at 400 °C. The total lacks their reactions with each other, and the oligomers' own channels."]}}, "H2": {"fastest_at_400_°C": "H2 → 2 H", "log10 of a ceiling on the calculated channels' forward rate per second at 200, 300 and 400 °C": {"ωB97M-V": [-39.8, -31.6, -25.8], "PBE0-D3(BJ)": [-38.0, -30.1, -24.5], "r²SCAN-D4": [-39.4, -31.3, -25.6], "ωB97M(2)": [-39.8, -31.6, -25.8], "CCSD(T)": [-40.2, -31.9, -26.1]}}}}, "simulated_growth": {"about": "Simulated every 25 °C. Growth is the metal's atoms a nm² in the last cycle, and counts from 0.15. It's unlimited, as in chemical vapour deposition, if it's over 30 or if a dose of the precursor by itself still deposits over a quarter as much after 200 to 1,900 s of it, on the shared steps, which lack any traps or routes that this cycle's add. That deposit may then still be changing, by tenfold or more. What one reactant deposits otherwise is named at about that share, and etching is a net loss of the metal. Such rates assume an endless supply of gas. Self-limited growth needn't be saturated, since the cycle may clear the residues that stop a reactant by itself. A window is where growth is self-limited, the metal's share of the deposit is within 9 at.% of the film's, the precursor doesn't go on depositing with its residues, and no foreign solid is named. One is named only if it's favoured at the end of every dose (in unlimited growth, of the precursor's), among the elements and the incomplete set of compounds, nearly all binary, that were calculated. The face also has to hold over one atom a nm² of each of its foreign elements, even if only in whole ligands, so a solid may be favoured within a window too. Of several, the one that gains most for each of its atoms is named, though another may be more stable. All four functionals put every checked deposition from a halide, a carbonyl or RuO4 too far uphill, by about half of its enthalpy's mean size, so a lack of growth, or etching, may be false even where they agree.", "doubt": "For this halide the functionals may err downhill. rev-vdW-DF2's enthalpy of 1/4 [CuCl]4(g) → Cu(s) + 1/2 Cl2(g) at 25 °C is 0.72 eV, 28% under ωB97M-V's 1.00 (which uses the metal's measured sublimation), and optB88-vdW's is near it. So their growth, above all by the precursor alone, may be false or begin too cold. Any metal from the precursor by itself grows at this compound face's rates, though it would soon cover the face, so such growth may be false. In rev-vdW-DF2 CuCl's dose is over 10,000 times its vapour pressure at 50 °C, so it would probably just condense there. The model doesn't let it, so any growth there may be false. In rev-vdW-DF2 at 225 to 400 °C a dose converts or removes nearly all of the main solid in the one layer within reach, so with a deeper reach it might go on. Near or below the simulated amounts of Cu* and Cl*, DFT's layers rebuild the face or react, so their saturation is unsure, and a real face may go on reacting.", "rev-vdW-DF2": {"outcomes": {"50 to 125 °C": "no growth of CuAl2", "150 °C": "self-limited growth, off the film's composition", "175 to 200 °C": "self-limited growth, off the film's composition, with solid C favoured", "225 to 250 °C": "self-limited growth, off the film's composition; a dose converts or removes nearly all of the main solid within reach, so the amounts may depend on that assumed depth", "275 to 300 °C": "unlimited growth, off the film's composition; a dose converts or removes nearly all of the main solid within reach, so the amounts may depend on that assumed depth; the co-reactant by itself, from the clean face, goes on depositing its own metal", "325 °C": "unlimited growth; a dose converts or removes nearly all of the main solid within reach, so the amounts may depend on that assumed depth; the co-reactant by itself, from the clean face, goes on depositing its own metal", "350 to 650 °C": "unlimited growth, off the film's composition; a dose converts or removes nearly all of the main solid within reach, so the amounts may depend on that assumed depth; the co-reactant by itself, from the clean face, goes on depositing its own metal"}, "°C": [100, 150, 200, 250, 300, 350, 400], "Cu in a cycle": [0.033, 0.91, 12, 25, 62, 86, 92], "Al in a cycle": [0, 0, 0.56, 11, 74, 460, 3700], "Cu from the precursor alone": [0, 0, 0, 0, 0, 0, 0.018], "atoms from Al(N(CH3)2)3 alone, in one dose after a long exposure of the clean face": [0, 0, 0.28, 3.8, 400, 3700], "at_125_°C_where_the_cycles_give_no_growth": {"left_on_each_nm2": {"Cl*": 9.8, "Cu*": 6.5, "Al(N(CH3)2)3Cl*": 1.5, "H*": 0.083}, "most_limiting_step": "N(CH3)2* → CH3NCH2* + H*, in the dose and purge of Al(N(CH3)2)3. Its barrier on the bare face is 1.55 eV. Made ten times faster both ways, it raises the growth a few cycles later from 0.14 to 0.36, the most of 9 tried that pile up no residue. Over the last 20 of 200 more cycles the mean growth is 0.36 with that haste, and 0.14 without."}}, "r²SCAN+rVV10": {"°C": [100, 150, 200, 250, 300, 350, 400], "Cu in a cycle": [0.0072, 0.43, 3.6, 14, 82, 92], "Al in a cycle": [0, 0, 0, 260, 2200], "Cu from the precursor alone": [0, 0, 0, 0, 0, 0, 0], "atoms from Al(N(CH3)2)3 alone, in one dose after a long exposure of the clean face": [0, 0, 0.059, 1.9, 24, 270, 2300], "at_125_°C_where_the_cycles_give_no_growth": {"left_on_each_nm2": {"Cl*": 9.9, "Cu*": 6.5, "H*": 3.7, "Al(N(CH3)2)3Cl*": 1.5}, "most_limiting_step": "N(CH3)2* + H* → HN(CH3)2*, in the dose and purge of Al(N(CH3)2)3. Its barrier on the bare face is 1.44 eV. Made ten times faster both ways, it raises the growth a few cycles later from 0.093 to 0.43, the most of 7 tried that pile up no residue. Over the last 20 of 200 more cycles the mean growth is 0.43 with that haste, and 0.093 without."}}, "optB88-vdW": {"outcomes": {"50 °C": "no growth of CuAl2", "75 °C": "no growth of CuAl2, with solid C favoured", "100 to 125 °C": "no growth of CuAl2", "150 to 175 °C": "self-limited growth, off the film's composition", "200 °C": "self-limited growth, off the film's composition, with solid C favoured", "225 to 250 °C": "self-limited growth, off the film's composition; a dose converts or removes nearly all of the main solid within reach, so the amounts may depend on that assumed depth", "275 to 300 °C": "unlimited growth, off the film's composition; a dose converts or removes nearly all of the main solid within reach, so the amounts may depend on that assumed depth", "325 to 350 °C": "unlimited growth; a dose converts or removes nearly all of the main solid within reach, so the amounts may depend on that assumed depth; the co-reactant by itself, from the clean face, goes on depositing its own metal", "375 to 650 °C": "unlimited growth, off the film's composition; a dose converts or removes nearly all of the main solid within reach, so the amounts may depend on that assumed depth; the co-reactant by itself, from the clean face, goes on depositing its own metal"}, "°C": [100, 150, 200, 250, 300, 350, 400], "Cu in a cycle": [0.011, 0.43, 12, 25, 52, 81, 90], "Al in a cycle": [0, 0, 0.39, 11, 52, 220], "Cu from the precursor alone": [0, 0, 0, 0, 0, 0, 0.0052], "atoms from Al(N(CH3)2)3 alone, in one dose after a long exposure of the clean face": [0, 0, 0.15], "still_changing_in_the_last_cycle": "100 °C", "at_125_°C_where_the_cycles_give_no_growth": {"left_on_each_nm2": {"Cl*": 9.8, "Cu*": 6.5, "Al(N(CH3)2)3Cl*": 1.5, "N(CH3)2*": 0.095}, "most_limiting_step": "N(CH3)2* → CH3NCH2* + H*, in the dose and purge of Al(N(CH3)2)3. Its barrier on the bare face is 1.54 eV. Made ten times faster both ways, it raises the growth a few cycles later from 0.043 to 0.15, the most of 7 tried that pile up no residue. Over the last 20 of 200 more cycles the mean growth is 0.15 with that haste, and 0.043 without."}}, "RPBE": {"outcomes": {"50 to 250 °C": "self-limited growth, off the film's composition", "275 to 400 °C": "self-limited growth, off the film's composition; a dose converts or removes nearly all of the main solid within reach, so the amounts may depend on that assumed depth", "425 °C": "unlimited growth, off the film's composition; a dose converts or removes nearly all of the main solid within reach, so the amounts may depend on that assumed depth", "450 °C": "unlimited growth, off the film's composition; a dose converts or removes nearly all of the main solid within reach, so the amounts may depend on that assumed depth; the co-reactant by itself, from the clean face, goes on depositing its own metal", "475 to 500 °C": "unlimited growth; a dose converts or removes nearly all of the main solid within reach, so the amounts may depend on that assumed depth; the co-reactant by itself, from the clean face, goes on depositing its own metal", "525 to 650 °C": "unlimited growth, off the film's composition; a dose converts or removes nearly all of the main solid within reach, so the amounts may depend on that assumed depth; the co-reactant by itself, from the clean face, goes on depositing its own metal"}, "°C": [100, 150, 200, 250, 300, 350, 400], "Cu in a cycle": [4.7, 5.0, 6.2, 19, 21, 28], "Al in a cycle": [0, 0, 0, 0.15, 8.3, 9.8, 22], "Cu from the precursor alone": [0, 0, 0, 0, 0, 0, 0], "atoms from Al(N(CH3)2)3 alone, in one dose after a long exposure of the clean face": [0, 0, 0, 0, 0, 0.063, 1.2]}, "rev-vdW-DF2, if every adsorbate crowds every other": {"50 °C": "no growth of CuAl2, with solid AlCl3 favoured", "75 to 425 °C": "no growth of CuAl2", "450 to 500 °C": "unlimited growth, off the film's composition; the co-reactant by itself, from the clean face, goes on depositing its own metal", "525 °C": "growth, off the film's composition; the co-reactant by itself, from the clean face, goes on depositing its own metal", "550 °C": "unlimited growth; a dose converts or removes nearly all of the main solid within reach, so the amounts may depend on that assumed depth", "575 to 600 °C": "unlimited growth; a dose converts or removes nearly all of the main solid within reach, so the amounts may depend on that assumed depth; the co-reactant by itself, from the clean face, goes on depositing its own metal", "625 to 650 °C": "unlimited growth, off the film's composition; a dose converts or removes nearly all of the main solid within reach, so the amounts may depend on that assumed depth; the co-reactant by itself, from the clean face, goes on depositing its own metal"}, "rev-vdW-DF2, if a metal atom can join or leave the film with one halogen, as at a kink": {"50 to 125 °C": "no growth of CuAl2", "150 °C": "self-limited growth, off the film's composition", "175 to 200 °C": "self-limited growth, off the film's composition, with solid C favoured", "225 to 250 °C": "self-limited growth, off the film's composition; a dose converts or removes nearly all of the main solid within reach, so the amounts may depend on that assumed depth", "275 to 300 °C": "unlimited growth, off the film's composition; a dose converts or removes nearly all of the main solid within reach, so the amounts may depend on that assumed depth; the co-reactant by itself, from the clean face, goes on depositing its own metal", "325 °C": "unlimited growth; a dose converts or removes nearly all of the main solid within reach, so the amounts may depend on that assumed depth; the co-reactant by itself, from the clean face, goes on depositing its own metal", "350 to 650 °C": "unlimited growth, off the film's composition; a dose converts or removes nearly all of the main solid within reach, so the amounts may depend on that assumed depth; the co-reactant by itself, from the clean face, goes on depositing its own metal"}}, "one_simulated_cycle": {"about": "Cycle 22 of rev-vdW-DF2's simulation at 200 °C, on each nm². Only the largest amounts are given.", "doses": [{"dose": "[CuCl]3", "gases_given_off_less_taken_up": {"[CuCl]3(g)": -2.1, "[CuCl]4(g)": -1.3, "HN(CH3)2(g)": 0.91, "CH3NCH2(g)": 0.86, "AlCl3(g)": 0.097, "Al(N(CH3)2)Cl2(g)": 0.0095}, "left_after_its_purge": {"Cl*": 10, "Cu*": 6.5, "Al(N(CH3)2)3Cl*": 0.64, "Al(N(CH3)2)Cl2*": 0.34}, "change_in_solids": {"Cu(s)": 14, "Cu3Al(s)": -0.59, "Cu9Al4(s)": -0.025}}, {"dose": "Al(N(CH3)2)3", "gases_given_off_less_taken_up": {"Al(N(CH3)2)2Cl(g)": 11, "[Al(N(CH3)2)3]2(g)": -5.4, "CH3NCH2(g)": 4.3, "HN(CH3)2(g)": 4.0, "Al(N(CH3)2)3(g)": -0.83, "Al(N(CH3)2)Cl2(g)": 0.33, "H2(g)": 0.13}, "left_after_its_purge": {"Cu*": 6.5, "N(CH3)2*": 2.9, "Al(N(CH3)2)3*": 1.4, "H*": 0.054}, "change_in_solids": {"Cu(s)": -0.56, "Cu3Al(s)": 0.12, "Cu9Al4(s)": 0.02}}, {"dose": "H2", "gases_given_off_less_taken_up": {"HN(CH3)2(g)": 1.7, "CH3NCH2(g)": 1.4, "H2(g)": -0.17, "Al(N(CH3)2)3(g)": 0.0076}, "left_after_its_purge": {"Cu*": 6.5, "N(CH3)2*": 2.9, "Al(N(CH3)2)3*": 0.39, "H*": 0.055}, "change_in_solids": {"Cu(s)": -3.1, "Cu3Al(s)": 0.94, "Cu9Al4(s)": 0.025}}]}, "simulated_window_up_to_400_°C": {"rev-vdW-DF2": "none", "r²SCAN+rVV10": "none", "optB88-vdW": "none", "RPBE": "none", "agreement": "No functional has one.", "rev-vdW-DF2, if every adsorbate crowds every other": "none", "rev-vdW-DF2, if a metal atom can join or leave the film with one halogen, as at a kink": "none", "self-limited growth, without the window's other conditions": {"rev-vdW-DF2": "150 to 250 °C", "r²SCAN+rVV10": "150 to 250 °C", "optB88-vdW": "150 to 250 °C", "RPBE": "50 to 400 °C"}}}